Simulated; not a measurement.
{"formula": "Tl2CdGeTe4", "space_group": "I-42m", "property": "surface energy and band edges", "of": {"face": "(2 1 1)", "terminations": ["TlGe, with Te at 0.17 Å beneath it as cut", "TlCd, with Te at 0.34 Å beneath it as cut"]}, "method": {"name": "r²SCAN+rVV10 on a slab", "program": "dft"}, "notes": ["The cut breaks 10.5 Tl–Te (3.50 to 3.68 Å), 1.3 Cd–Te (2.85 Å) and 1.3 Ge–Te (2.62 Å) bonds per nm², besides 1.3 Tl–Tl (3.55 Å) contacts, for the two new faces together.", "The slab's two sides differ, so its energy and stress are their means, and any pair of numbers is in the order of the terminations.", "The slab is bare and stoichiometric. A learned potential (PET-OMat) chose its cut.", "The values leave out spin–orbit coupling."], "caution": "Some of these results are doubtful; see the notes after them.", "structure": {"cell": {"a": 8.443, "c": 7.102}, "sites": [["Tl", "4c", 0, 0.5, 0], ["Cd", "2a", 0, 0, 0], ["Ge", "2b", 0, 0, 0.5], ["Te", "8i", 0.174, 0.174, 0.2753]], "relaxed_in": "r²SCAN+rVV10", "starting_structure": "a measured one from the Crystallography Open Database", "slab": {"atoms": 48, "thickness_A": 20.0, "surface_cell": {"a": 6.95, "b": 11.03, "gamma": 97.8}}}, "values": {"mean_surface_energy_J_per_m2": null, "ionisation_energy_eV": null, "electron_affinity_eV": null}, "ground_state": {"method": "r²SCAN+rVV10", "program": "dft", "energy_above_hull_meV_per_atom": 0, "magnetic_order": "none"}, "notes_on_the_results": {"notes": ["As cut, the slab has an electric field inside, from a polar cut or from charge that passes between its sides, and it wasn't relaxed. Another termination of this face needn't have one. Such a field tilts a slab's levels, and makes its energy depend on its thickness. So its figures are unreliable, and none is given as a value.", "The remaining notes are on the crystal's structure and ground state.", "In r²SCAN+rVV10, a gap as narrow as this crystal's is often half the real one, or less."], "on_the_method": {"known_error": "None applies, since it gives no value."}}, "run_times": {"this_property": ["The learned potential PET-OMat, first guess at the structure, which DFT may not use (8 atoms): 10 s on 4 vCPUs (Intel Xeon).", "The learned potential PET-OMat, screening and relaxations of candidate slabs, 4 runs (at most 128 atoms): from 50 s (1 face) to 6.2 min (12 faces) on 16 vCPUs, summing to 9.8 min.", "r²SCAN+rVV10 relaxation in a fixed cell (24 atoms, 16 k-points, cell with vacuum, 4 steps): 2.4 min on 4 vCPUs (Intel Xeon 6975P-C).", "r²SCAN+rVV10 relaxation in a fixed cell, 5 runs (cell with vacuum): from 26 s (24 atoms, 12 k-points, 4 steps) to 1.9 min (48 atoms, 8 k-points, 7 steps) on 16 vCPUs, summing to 4.8 min.", "r²SCAN+rVV10 single point, 11 runs: from 20 s (32 atoms, 6 k-points, cell with vacuum) to 3.4 min (48 atoms, 40 k-points, cell with vacuum) on 16 vCPUs, summing to 13 min.", "r²SCAN+rVV10 single point, 9 runs: from 20 s (8 atoms, 128 k-points) to 17 min (48 atoms, 12 k-points, cell with vacuum) on 4 vCPUs, summing to 26 min.", "r²SCAN+rVV10 single point (48 atoms, 32 k-points, cell with vacuum): 7 s on one H100 GPU.", "r²SCAN+rVV10 single point with band energies, 3 runs (cell with vacuum): from 62 s (32 atoms, 25 k-points, bands at 20 k-points) to 2.3 min (48 atoms, 15 k-points, bands at 17 k-points) on 16 vCPUs (AMD EPYC), summing to 4.4 min.", "r²SCAN+rVV10 single point with band energies, 2 runs (8 atoms, bands at 1 k-point): 8 s (4×4×4 k-mesh) and 18 s (5×5×5 k-mesh) on 4 vCPUs.", "HSE06 single point with band energies (8 atoms, 4×4×4 k-mesh, bands at 5 k-points): 81 s on 16 vCPUs (AMD EPYC).", "HSE06 single point, 3 runs (cell with vacuum): from 90 s (24 atoms, 6 k-points) to 2.1 min (32 atoms, 6 k-points) on 16 vCPUs, summing to 5.2 min.", "Together these used 12 vCPU-hours and 7 s of an H100.", "These runs were for 5 cuts of its faces together."]}}